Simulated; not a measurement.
{"formula": "CuV2O6", "space_group": "C2/m", "property": "surface energy and band edges", "of": {"face": "(0 1 0)", "termination": "CuV2O6, with CuV2O6 at 1.75 Å beneath it as cut"}, "method": {"name": "r²SCAN on a slab, with HSE06 for the band edges that are marked so", "program": "dft", "known_error": "Magnets with a gap are untested, and on ten faces of other crystals ionisation energies were on average 0.8 eV too low in r²SCAN and 0.4 eV off in HSE06, and up to 1.7 and 1.1 too low."}, "notes": ["The slab was started in the crystal's magnetic order, and no other was tried at the face.", "The band edges are the crystal's own, and leave out the face's states in the gap.", "The moments are sizes, for each element's outermost atoms, however deep those lie. Each is within a sphere whose radius is about 0.4 of its atom's shortest bond, so a change in that bond at the face changes the value by that alone.", "The cut breaks 7.1 Cu–O (2.22 Å) and 7.1 V–O (1.85 Å) bonds per nm², for the two new faces together.", "The slab's atoms weren't shaken in DFT, so any distortion that orders the orbitals at the face may have been missed. In our tests with a U on six faces whose ions have a choice of orbitals, shaking lowered two surface energies, by 12 and 23%.", "The slab is bare and stoichiometric. A learned potential (PET-OMat) chose its cut and starting positions, from which r²SCAN relaxed it, with its middle held. A reconstruction may have been missed.", "The remaining notes are on the crystal's structure and ground state.", "r²SCAN can choose the wrong magnetic order, or give one to a crystal that really has none."], "caution": "Some of these results are doubtful; see the notes after them.", "structure": {"cell": {"a": 9.199, "b": 3.502, "c": 6.507, "beta": 109.02}, "sites": [["Cu", "2a", 0, 0, 0], ["V", "4i", 0.1986, 0, 0.6646], ["O", "4i", 0.0372, 0, 0.7337], ["O", "4i", 0.3033, 0, 0.4278], ["O", "4i", 0.3464, 0, 0.892]], "relaxed_in": "r²SCAN", "starting_structure": "a calculated one from the Open Quantum Materials Database", "slab": {"atoms": 180, "thickness_A": 17.5, "surface_cell": {"a": 9.2, "b": 13.01, "gamma": 109.0}}}, "values": {"surface_energy_J_per_m2": null, "ionisation_energy_eV": 7.12, "electron_affinity_eV": 5.9, "ionisation_energy_hse06_eV": 8.25, "electron_affinity_hse06_eV": 4.93, "gap_at_face_eV": 0.72, "filled_surface_states_above_valence_top_eV": 0.35, "empty_surface_states_below_conduction_bottom_eV": 0.15, "tensile_surface_stress_averaged_over_directions_N_per_m": 1.3, "outer_atoms_move_out_from_slab_middle_A": {"O": {"least": -0.26, "greatest": 0.32}, "V": -0.17, "Cu": -0.1}, "moment_within_spheres_of_topmost_atoms_μB": {"Cu": 0.64}, "their_moment_within_spheres_in_the_crystal_μB": {"Cu": 0.66}}, "ground_state": {"method": "r²SCAN", "program": "dft", "energy_above_hull_meV_per_atom": 8, "magnetic_order": "antiferromagnetic"}, "notes_on_the_results": {"notes": ["Relaxed in a learned potential, the crystal would itself distort in this face's cell. That may have lowered the surface energy by up to 0.10 J/m², so it isn't given as a value. The slab's free planes may have distorted too, so its other values are less sure.", "The surface stress isn't converged with thickness: a thinner slab gives 1.7 N/m.", "Another cut of this face, which the learned potential puts about as low or lower, wasn't calculated to the end or failed a check.", "The remaining notes are on the crystal's structure and ground state.", "The crystal lies 8 meV per atom above another structure of this formula, one from the Materials Project in space group P-1.", "Without a U, the gap in r²SCAN of a compound with moments on an open d shell can be several times too narrow."]}, "run_times": {"this_property": ["The learned potential PET-OMat, first guess at the structure, which DFT may not use (18 atoms): 13 s on 4 vCPUs (AMD EPYC).", "The learned potential PET-OMat, screening and relaxations of candidate slabs, 5 runs: from 11 s (at most 96 atoms) to 8.3 min (at most 96 atoms, 11 faces) on 16 vCPUs (AMD EPYC), summing to 20 min.", "r²SCAN relaxation in a fixed cell, 8 runs (spin-polarised, cell with vacuum): from 84 s (72 atoms, 6 k-points, 8 steps) to 6.9 min (180 atoms, 6 k-points, 7 steps) on 16 vCPUs (AMD EPYC), summing to 23 min.", "r²SCAN single point, 14 runs (spin-polarised): from 11 s (18 atoms, 81 k-points) to 7.3 min (180 atoms, 12 k-points, cell with vacuum) on 16 vCPUs, summing to 27 min.", "r²SCAN single point (18 atoms, 72 k-points, spin-polarised): 14 s on 4 vCPUs (AMD EPYC).", "r²SCAN single point with band energies, 4 runs (spin-polarised, cell with vacuum): from 2.8 min (108 atoms, 9 k-points, bands at 17 k-points) to 24 min (180 atoms, 12 k-points, bands at 14 k-points) on 16 vCPUs, summing to 39 min.", "r²SCAN single point with band energies (18 atoms, 36 k-points, bands at 1 k-point, spin-polarised): 11 s on 4 vCPUs (AMD EPYC).", "HSE06 single point with band energies (18 atoms, 36 k-points, bands at 4 k-points, spin-polarised): 36 s on 16 vCPUs (AMD EPYC).", "HSE06 single point, 4 runs (4 k-points, spin-polarised, cell with vacuum): from 3.1 min (72 atoms) to 16 min (126 atoms) on 16 vCPUs (AMD EPYC), summing to 39 min.", "Together these used 40 vCPU-hours.", "These runs were for 4 cuts of its faces together."]}}